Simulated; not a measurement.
{"formula": "Hf3Zn4Al2", "space_group": "C2/m", "property": "orbital make-up of the electronic states", "method": {"name": "r²SCAN, with Löwdin's projections of the states", "program": "our DFT code", "known_error": "In our tests on 61 crystals, our DFT code and VASP agreed within 0.05 eV on a centre and 1 point on a share nine times in ten, but another choice of orbitals often changes a share by 10 to 60% of itself, and typically moves a centre by 0.1 eV, or by 0.3 for an early metal's d and 0.7 for a metal's p."}, "notes": ["Our DFT code projects the states on free atoms' orbitals, made orthogonal by Löwdin's method, and our own script averages over energy, so counts and shares are approximate.", "A shell's centre is the mean energy of the middle 80% of its filled states, over all its element's atoms, and its marks are the means around their 10% and 90% points. Its count includes its share of the bonds, so a formally empty shell has one too.", "In our tests against measurement (in arXiv:1505.05245 and arXiv:2007.11150), r²SCAN put the d states of Zn and Cd 1.6 to 3.2 eV too high.", "Energies are from the Fermi level, and states are counted down to −17 eV. A shell may have gaps between its marks, so its centre is a mean and needn't be a level. Weight in a distant band can pull a mark far out, and the centre too.", "Densities of states are of both spins, and are converged to about 5%, except beside narrow peaks and in dips. Those at the Fermi level are averaged over about 0.1 eV, so beside a steep edge they take in its tail.", "The rest of the states lies in shells that aren't named, such as most elements' outer s, or in no orbital, as between the atoms. Most metals' empty p shells aren't projected on, so their neighbours' counts and shares take in part of that weight.", "These states are calculated without spin–orbit coupling, which would split Hf 5d."], "structure": {"cell": {"a": 9.748, "b": 4.3, "c": 8.083, "beta": 116.94}, "sites": [["Hf", "2a", 0, 0, 0], ["Hf", "4i", 0.3342, 0, 0.332], ["Zn", "4i", 0.0586, 0, 0.3937], ["Zn", "4i", 0.2802, 0, 0.9492], ["Al", "4i", 0.3883, 0, 0.7222]], "relaxed_in": "r²SCAN", "starting_structure": "a calculated one from the Alexandria database"}, "values": {"filled_shells": {"Hf 5d": {"electrons_per_atom": 3.5, "centre_eV": -2.11, "lower_mark_eV": -6.0, "upper_mark_eV": -0.4}, "Zn 3d": {"electrons_per_atom": 9.9, "centre_eV": -7.5, "lower_mark_eV": -7.9, "upper_mark_eV": -7.0}, "Al 3p": {"electrons_per_atom": 2.9, "centre_eV": -3.04, "lower_mark_eV": -7.0, "upper_mark_eV": -0.9}}, "states_at_the_fermi_level_per_eV_per_atom": 0.37, "mean_states_per_eV_per_atom_in_ranges_from_the_fermi_level": {"−1.5 to 0 eV": 0.57, "−0.3 to 0 eV": 0.4, "0 to 0.3 eV": 0.35, "0 to 1.5 eV": 0.31}, "shares_at_the_fermi_level_percent": {"Hf 5d": 75, "Al 3p": 9, "Zn 3d": 2, "the rest": 15}, "states_at_the_fermi_level_per_eV_per_atom_of_its_element": {"Hf 5d": 0.83, "Zn 3d": 0.018, "Al 3p": 0.14}}, "ground_state": {"method": "r²SCAN", "program": "our DFT code", "energy_above_hull_meV_per_atom": 11, "magnetic_order": "none"}, "notes_on_the_results": {"notes": ["Within 1.5 eV of the Fermi level the density of states, per eV and atom and averaged over about 0.1 eV, is highest (0.67) at −0.70 eV. It stays above half of that from −2.68 to +0.28 eV, which reaches beyond those 1.5 eV. Within 1.5 eV of the Fermi level it is lowest (0.22) at +0.85 eV."]}, "run_times": {"this_property": ["Our DFT code, r²SCAN single point with density of states (9 atoms, 10×10×10 k-mesh, 18×18×18 k-mesh for the density of states): 74 s on 16 vCPUs (AMD EPYC)."]}}